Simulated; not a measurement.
{"formula": "Sc4MgC2S", "space_group": "P-6m2", "property": "electric field gradients and quadrupole couplings", "method": {"name": "r²SCAN", "program": "dft", "known_error": "In our tests on 74 crystals, none a known magnet or with a U, 83 quadrupole couplings lay typically 10% from the measured ones, but small ones can be far off, and in four salts with nearly degenerate d orbitals Fe's Mössbauer splittings were mostly 1.6 to 3 times too large."}, "notes": ["The gradients are for atoms at rest. Vzz is the tensor's principal value of largest size. A coupling is the size of eQVzz/h, for the isotope's tabulated quadrupole moment Q (Stone, IAEA, INDC(NDS)-0833, 2021). A site's number counts its element's sites in the structure's order.", "The gradients are those of the magnetic state, whose order, uneven filling of the orbitals or slight distortion can give a site a gradient or an asymmetry that the structure's symmetry forbids. Where it makes a site's atoms differ, the largest is given. An NQR line leaves out the hyperfine field of that order, which would split it."], "caution": "Some of these results are doubtful; see the notes after them.", "structure": {"cell": {"a": 3.394, "c": 14.081}, "sites": [["Sc", "2g", 0, 0, 0.3753], ["Sc", "2h", "1/3", "2/3", 0.2027], ["Mg", "1a", 0, 0, 0], ["C", "2i", "2/3", "1/3", 0.2856], ["S", "1d", "1/3", "2/3", 0.5]], "relaxed_in": "r²SCAN", "starting_structure": "a calculated one from the Open Quantum Materials Database"}, "values": {"sites": {"Sc1": {"Vzz_1e21_V_per_m2": -0.27, "asymmetry": 0.0, "Vzz_axis": "along c", "isotope": "45Sc", "quadrupole_coupling_size_MHz": 1.44, "highest_NQR_line_MHz": 0.308}, "Sc2": {"Vzz_1e21_V_per_m2": 1.7, "asymmetry": 0.0, "Vzz_axis": "along c", "isotope": "45Sc", "quadrupole_coupling_size_MHz": 9.03, "highest_NQR_line_MHz": 1.94}, "Mg": {"Vzz_1e21_V_per_m2": -1.37, "asymmetry": 0.0, "isotope": "25Mg", "quadrupole_coupling_size_MHz": 6.58, "highest_NQR_line_MHz": 1.97}, "C": {"Vzz_1e21_V_per_m2": 0.5, "asymmetry": 0.0}, "S": {"Vzz_1e21_V_per_m2": 2.48, "asymmetry": 0.0, "isotope": "33S", "quadrupole_coupling_size_MHz": 4.16, "highest_NQR_line_MHz": 2.08}}}, "ground_state": {"method": "r²SCAN", "program": "dft", "energy_above_hull_meV_per_atom": 23, "magnetic_order": "ferromagnetic", "kind_of_order_is_decided_in_this_method": false}, "notes_on_the_results": {"notes": ["At Mg, C and S, a coarser mesh of k-points may change the gradient by up to a quarter, or by 0.04 × 10²¹ V/m² where it is small.", "The remaining notes are on the crystal's structure and ground state.", "The magnetic order is undecided, since no order with opposed spins was tried. DFT often gives a metal weak moments that the real one lacks, so this one's may not be real."]}, "run_times": {"this_property": ["r²SCAN single point with electric field gradients, 2 runs (8 atoms, spin-polarised): 33 s (1,805 k-points) and 45 s (3,456 k-points) on 16 vCPUs (AMD EPYC)."]}}